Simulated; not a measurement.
{"material": "A free film of monoclinic (P2₁/c) Hf0.5Zr0.5O2 with (-111) faces, 6 layers of cations thick, at its crystal's own lattice, bare, doped with 1 × (2 N for O and 1 O vacancy) in the cell", "series": ["A free film of a compound in the phase monoclinic (P2₁/c) with (-111) faces, 6 layers of cations thick, at its crystal's own lattice, bare, doped with 1 × (2 N for O and 1 O vacancy) in the cell. What changes is the compound.", "A free film of monoclinic (P2₁/c) Hf0.5Zr0.5O2 with (-111) faces, 6 layers of cations thick, at its crystal's own lattice, bare, doped with 1 × (a dopant's neutral group) in the cell. What changes is the dopant.", "A free film of monoclinic (P2₁/c) Hf0.5Zr0.5O2 with (-111) faces, 6 layers of cations thick, at its crystal's own lattice, with both faces ended alike, doped with 1 × (2 N for O and 1 O vacancy) in the cell. What changes is the ending.", "A free film of Hf0.5Zr0.5O2, 6 layers of cations thick, with 4 in each, at its crystal's own lattice, doped with 1 × (2 N for O and 1 O vacancy) in the cell. What changes is the phase and its face."], "method": "Plane-wave PAW DFT in VASP 6.6.1, with static nuclei and a 600 eV cutoff, on a neutral periodic film of Zr12Hf12O45N2 with 14 Å of vacuum and a dipole correction. It was cut from the crystal's r²SCAN+rVV10 structure (indexed on a cell of 5.107, 5.209 and 5.268 Å at 90.0°, 99.2° and 90.0°), with a face of 6.726 × 7.295 Å at 63.6°. Hf and Zr fill alternate planes, which cross the film. Energies are on a 1×2 k-mesh that is shifted off Γ. Levels are on a 2×2 one with Γ, which can miss a band's edge, and so are HSE06's energies, as differences from r²SCAN+rVV10's. One-shot HSE06 is HSE06's energy and levels on r²SCAN+rVV10's orbitals, without self-consistency. There is no vibrational energy, substrate or electrode. The cell has 24 cation sites, 4 in each layer, so the dopants aren't dilute. At each depth the learned potential PET-MAD, with an electrostatic term of ours, searched their sites and surroundings, from the undoped film's r²SCAN+rVV10 structure. The dopants stay in the named layers of cations, or for an anion beside them, and anything that only balances their charge may lie about a layer further. The middle is only 2 layers under a face's, so it isn't the bulk. It is both central layers, which dopants may share, so the sign of the vacuum's step there can depend on which the search took. r²SCAN+rVV10 relaxed the lowest few, with every atom free and steps from PET-MAD, and the other functionals' values are single points on the lowest that keeps the phase, or failing that the lowest. For the solution energy the undoped film takes up 2 NH3 and gives off 3 H2O, with molecules as free ones at 0 K. By our own mark, a doped film keeps its phase if the bonds of the half of its cations that lie furthest from the dopants are, as vectors, within 0.16 Å of the undoped film's on average.", "known_errors": ["r²SCAN+rVV10's segregation energies, against 4 estimated from annealed surfaces (Y in ZrO2 and Al2O3, Ca in MgO and Mg in Al2O3): 143% off on average (our mark is 50%), and 3 are too large in size; 4 of 4 have the right sign. This missed our marks. Their trends across dopants, and the solution energies, are unchecked.", "The crystals' ionisation energies in HSE06, one-shot or self-consistent, against 9 from photoemission on oxides and GaN: 7% off on average (our mark is 10%), and 3 are too large in size; the changes between them are 71% off (mark 50%), and 24 of 27 go the right way. This missed our marks.", "A search with twice the effort, from another seed, found a lower form, by over 0.05 eV a cell, in 3 of 35 of the dopants' depths that keep their phase. The largest gain was 1.05 eV a cell, or 70% of their mean solution energy.", "In PBEsol, Quantum ESPRESSO's energies for each area differ from VASP's by 1.1% on average, in 82 of our bare films.", "On average over the 306 of our bare Hf0.5Zr0.5O2 films that had both, one-shot HSE06 differs from self-consistent HSE06 by 0.2% in the energy for each area, +0.05 eV (+0.6%) in the ionisation energy and +0.13 eV (+2.4%) in the gap.", "A dopant's own empty level may be further off. One-shot gaps are wider than self-consistent ones by 10% in TiO2, 32% in CeO2, and within 5% of them in our other compounds that had both.", "A doped film often has several nearly tied forms, and which is lowest can change the vacuum's step by 1 eV, or as much as its whole size."], "doubts": ["Some of these results are doubtful; see the notes after them."], "thickness_at_the_crystal's_density_nm": 1.89, "segregation_energy_eV_per_N": {"about": "The film's energy with the dopants there, over that with them in its middle.", "in the top layer": {"r²SCAN+rVV10": -0.519, "r²SCAN": -0.489, "PBEsol": -0.473, "LDA": -0.507, "one-shot HSE06": -0.465, "methods_agree_on_the_sign": "yes"}, "in the second layer": {"r²SCAN+rVV10": -0.492, "r²SCAN": -0.434, "PBEsol": -0.436, "LDA": -0.543, "one-shot HSE06": -0.423, "methods_agree_on_the_sign": "yes"}}, "about_the_edges": "Against the vacuum beside each face. The film's own edges are its last filled and first empty levels, wherever in the film they lie.", "the_undoped_film's_own_edges_eV": {"r²SCAN+rVV10": {"top": {"ionisation_energy": 6.82, "electron_affinity": 2.87}, "bottom": {"ionisation_energy": 6.84, "electron_affinity": 2.89}, "gap": 3.95}, "one-shot HSE06": {"top": {"ionisation_energy": 7.57, "electron_affinity": 2.43}, "bottom": {"ionisation_energy": 7.59, "electron_affinity": 2.44}, "gap": 5.15}}, "about_the_sites": "Coordinations are Hoppe's effective ones, with their weighted bond lengths, and charges are Bader's. A vacancy's place is the undoped film's O site that is left over when the others are paired with the doped film's anions. Those often move so that two or more sites share the vacancy, and another of them, a few Å away, could then as well have been given.", "with_the_dopants": {"in the top layer": {"search": "PET-MAD relaxed 916 starts, of which 0 left the phase, and r²SCAN+rVV10 relaxed 3. Of PET-MAD's starts, 1 came from the forms that like dopants or hosts take. The others ended +0.01 and +0.13 eV from this one.", "r²SCAN+rVV10_change_in_the_bonds_far_from_them_A": 0.01, "that_change_in_each_layer_from_the_top_A": [0.41, 0.07, 0.02, 0.01, 0.0, 0.0], "solution_energy_eV_per_N": {"r²SCAN+rVV10": 2.8, "r²SCAN": 2.753, "PBEsol": 2.47, "LDA": 2.691, "one-shot HSE06": 2.526, "methods_agree_on_the_sign": "yes"}, "change_from_the_undoped_film_in_the_top's_vacuum_over_the_bottom's_eV": {"r²SCAN+rVV10": -0.91, "r²SCAN": -0.92, "PBEsol": -0.84, "LDA": -0.84}, "the_film's_own_edges_eV": {"r²SCAN+rVV10": {"top": {"ionisation_energy": 5.87, "electron_affinity": 2.04}, "bottom": {"ionisation_energy": 6.8, "electron_affinity": 2.97}, "gap": 3.83}, "one-shot HSE06": {"top": {"ionisation_energy": 6.48, "electron_affinity": 1.68}, "bottom": {"ionisation_energy": 7.41, "electron_affinity": 2.61}, "gap": 4.8}}, "r²SCAN+rVV10_sites": [{"what": "N", "depth_under_the_top_layer_A": 0.55, "as": "1 N on 4 cations at 2.15 Å, -1.71 e"}, {"what": "N", "depth_under_the_top_layer_A": 0.91, "distances_to_those_before_A": [3.69], "as": "1 N on 4 cations at 2.10 Å, -1.63 e"}, {"what": "O vacancy", "depth_under_the_top_layer_A": -1.28, "distances_to_those_before_A": [3.04, 4.12]}]}, "in the second layer": {"search": "PET-MAD relaxed 871 starts, of which 0 left the phase, and r²SCAN+rVV10 relaxed 4. Of PET-MAD's starts, 1 came from the forms that like dopants or hosts take. The others ended +0.57, +0.66 and +0.85 eV from this one.", "r²SCAN+rVV10_change_in_the_bonds_far_from_them_A": 0.05, "that_change_in_each_layer_from_the_top_A": [0.82, 0.35, 0.14, 0.07, 0.04, 0.03], "solution_energy_eV_per_N": {"r²SCAN+rVV10": 2.827, "r²SCAN": 2.807, "PBEsol": 2.507, "LDA": 2.655, "one-shot HSE06": 2.567, "methods_agree_on_the_sign": "yes"}, "change_from_the_undoped_film_in_the_top's_vacuum_over_the_bottom's_eV": {"r²SCAN+rVV10": -0.56, "r²SCAN": -0.56, "PBEsol": -0.52, "LDA": -0.51}, "the_film's_own_edges_eV": {"r²SCAN+rVV10": {"top": {"ionisation_energy": 6.25, "electron_affinity": 2.34}, "bottom": {"ionisation_energy": 6.82, "electron_affinity": 2.91}, "gap": 3.91}, "one-shot HSE06": {"top": {"ionisation_energy": 6.91, "electron_affinity": 1.87}, "bottom": {"ionisation_energy": 7.48, "electron_affinity": 2.45}, "gap": 5.03}}, "r²SCAN+rVV10_sites": [{"what": "N", "depth_under_the_top_layer_A": 2.13, "as": "1 N on 4 cations at 2.20 Å, -1.73 e"}, {"what": "N", "depth_under_the_top_layer_A": 2.0, "distances_to_those_before_A": [3.34], "as": "1 N on 4 cations at 2.14 Å, -1.68 e"}, {"what": "O vacancy", "depth_under_the_top_layer_A": -0.52, "distances_to_those_before_A": [3.26, 2.95]}]}, "in the middle": {"search": "PET-MAD relaxed 882 starts, of which 2 left the phase, and r²SCAN+rVV10 relaxed 5. Of PET-MAD's starts, 1 came from the forms that like dopants or hosts take. The others ended +0.05, +0.05, +0.06 and +0.29 eV from this one.", "r²SCAN+rVV10_change_in_the_bonds_far_from_them_A": 0.04, "that_change_in_each_layer_from_the_top_A": [0.1, 0.16, 0.44, 0.03, 0.01, 0.0], "solution_energy_eV_per_N": {"r²SCAN+rVV10": 3.319, "r²SCAN": 3.241, "PBEsol": 2.943, "LDA": 3.198, "one-shot HSE06": 2.99, "methods_agree_on_the_sign": "yes"}, "change_from_the_undoped_film_in_the_top's_vacuum_over_the_bottom's_eV": {"r²SCAN+rVV10": 0.28, "r²SCAN": 0.28, "PBEsol": 0.25, "LDA": 0.25}, "the_film's_own_edges_eV": {"r²SCAN+rVV10": {"top": {"ionisation_energy": 6.92, "electron_affinity": 3.7}, "bottom": {"ionisation_energy": 6.65, "electron_affinity": 3.43}, "gap": 3.22}, "one-shot HSE06": {"top": {"ionisation_energy": 7.67, "electron_affinity": 3.29}, "bottom": {"ionisation_energy": 7.4, "electron_affinity": 3.02}, "gap": 4.38}}, "r²SCAN+rVV10_sites": [{"what": "O vacancy", "depth_under_the_top_layer_A": 6.09}, {"what": "N", "depth_under_the_top_layer_A": 5.62, "distances_to_those_before_A": [3.99], "as": "1 N on 4 cations at 2.09 Å, -1.65 e"}, {"what": "N", "depth_under_the_top_layer_A": 5.57, "distances_to_those_before_A": [2.24, 3.7], "as": "1 N on 4 cations at 2.17 Å, -1.74 e"}]}}, "r²SCAN+rVV10_structure_with_the_dopants_in_the_top_layer": {"cell_A": [[6.726, 0.0, 0.0], [3.239, 6.537, 0.0], [0.0, 0.0, 31.9]], "fractional_positions": {"O": "0.8532 0.9720 0.7807; 0.3564 0.5217 0.7799; 0.0947 0.1458 0.7634; 0.8048 0.5362 0.7627; 0.4239 0.8010 0.7171; 0.7918 0.2470 0.6945; 0.1483 0.3486 0.6816; 0.6998 0.8775 0.6727; 0.3919 0.5205 0.6578; 0.1159 0.8995 0.6485; 0.7934 0.5474 0.6324; 0.3523 0.0727 0.6271; 0.7187 0.1828 0.6156; 0.0938 0.5959 0.5922; 0.4518 0.7230 0.5825; 0.0086 0.2475 0.5751; 0.6952 0.8919 0.5609; 0.4192 0.2674 0.5478; 0.0967 0.9175 0.5339; 0.6588 0.4400 0.5278; 0.0134 0.5615 0.5151; 0.3987 0.9625 0.4946; 0.7568 0.0893 0.4832; 0.3132 0.6147 0.4762; 0.9995 0.2597 0.4621; 0.7224 0.6340 0.4481; 0.4012 0.2844 0.4351; 0.9630 0.8072 0.4287; 0.3175 0.9303 0.4166; 0.7006 0.3315 0.3954; 0.0635 0.4550 0.3843; 0.6161 0.9834 0.3774; 0.3065 0.6256 0.3639; 0.0271 0.0032 0.3495; 0.7093 0.6526 0.3361; 0.2672 0.1765 0.3293; 0.6229 0.2879 0.3170; 0.0161 0.6939 0.2973; 0.3678 0.8292 0.2865; 0.9198 0.3551 0.2802; 0.6018 0.9960 0.2568; 0.3337 0.3565 0.2461; 0.0256 0.0294 0.2365; 0.5662 0.5389 0.2333; 0.9413 0.6686 0.2193", "Hf": "0.1875 0.8169 0.7587; 0.1726 0.3822 0.7468; 0.5095 0.2122 0.6665; 0.4663 0.7623 0.6511; 0.8126 0.5826 0.5652; 0.7713 0.1323 0.5524; 0.1169 0.9498 0.4664; 0.0754 0.5002 0.4530; 0.4207 0.3169 0.3681; 0.3839 0.8627 0.3534; 0.7322 0.6825 0.2648; 0.6849 0.2410 0.2558", "Zr": "0.7300 0.2805 0.7565; 0.7081 0.8397 0.7393; 0.0334 0.6599 0.6552; 0.9925 0.2100 0.6422; 0.3383 0.0302 0.5573; 0.2965 0.5807 0.5435; 0.6424 0.3966 0.4584; 0.5998 0.9466 0.4448; 0.9464 0.7660 0.3594; 0.9030 0.3180 0.3463; 0.2445 0.1329 0.2641; 0.1960 0.6831 0.2463", "N": "0.4978 0.1740 0.7332; 0.0424 0.6948 0.7220"}}, "notes_on_the_results": {"doubts": ["With the dopants in the second layer, the O vacancy has ended at or partly at the top face, so the values there include its own segregation."]}, "run_times": ["a crystal's r²SCAN+rVV10 relaxation in VASP, with steps from PET-MAD (12 atoms): 255 s on 16 vCPUs (AMD EPYC).", "a search of the faces with the learned potential PET-MAD, 2 runs (72 atoms): 281 to 416 s each on 16 vCPUs (AMD EPYC, Intel Xeon).", "a film's r²SCAN+rVV10 relaxation in VASP, with steps from PET-MAD, 13 runs (71 to 72 atoms): 706 to 2,134 s each on 16 vCPUs (AMD EPYC, Intel Xeon).", "a search of the dopants' sites with the learned potential PET-MAD, 12 runs (71 atoms): 212 to 589 s each on 32 vCPUs (AMD EPYC, Intel Xeon).", "a search of the dopants' sites with the learned potential PET-MAD, 3 runs (71 atoms): 23 to 24 s each on 8 vCPUs (Intel Xeon).", "a film's single points in VASP, in r²SCAN+rVV10, r²SCAN, PBEsol and the LDA, with Bader's charges by critic2, 4 runs (71 to 72 atoms): 1,475 to 1,787 s each on 16 vCPUs (AMD EPYC).", "a film's one-shot HSE06 single point in VASP, after one in r²SCAN+rVV10, 4 runs (71 to 72 atoms): 952 to 2,225 s each on 32 vCPUs (AMD EPYC, Intel Xeon).", "a crystal's single points in VASP, in r²SCAN+rVV10, r²SCAN, PBEsol and the LDA, with Bader's charges by critic2 (12 atoms): 233 s on 8 vCPUs (AMD EPYC).", "a crystal's one-shot HSE06 single point in VASP, after one in r²SCAN+rVV10 (12 atoms): 269 s on 8 vCPUs (AMD EPYC).", "a molecule's r²SCAN+rVV10 relaxation in VASP, and its single points in the other functionals, 2 runs (3 to 4 atoms): 344 to 457 s each on 16 vCPUs (AMD EPYC, Intel Xeon)."]}